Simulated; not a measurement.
{"material": "amorphous SiO₂/largely crystalline HfO₂ with an oxide layer of In, at 10.9×10¹⁴ cations/cm²", "family": "thinner and thicker dipole layers between amorphous silica and largely crystalline hafnia", "design": {"dopant": "In", "codopant": null, "share": 50, "cations": 12}, "added_cations_1e14_per_cm2": {"In": 10.88}, "method": "Learned potentials made this structure. NEP89 quenched the two films, and PET-MAD relaxed them, and then, with every mass set to 25 u, melted the middle of the stack at 5000 K, held it at 3200 K for 4.5 ps, cooled it to 1400 K in 9 ps and then to 100 K, and relaxed it. r²SCAN at 500 eV (PAW, Γ point, dipole correction) then relaxed it for up to 12 steps, towards 0.12 eV/Å. Atoms tagged 0 stayed where the potentials put them, and those tagged 2 moved as one body. The undoped stacks' and crystalline oxides' values were calculated beforehand in the DFT code, with the same PAW files. A threshold shift is the vacuum step of a blank, which is the same stack with a layer of HfO₂, less this stack's. The blank's layer has as many cations as this one. What HSE06 adds to the blank is taken from a blank with eight. No cell was tested for whether bonds still join the silica to the hafnia.", "check_against_measurements": "At this dose the method failed its check. With La, Al and Y, mean shifts from the blank were 0.37 V off, where predicting no shift gives 0.29, though the three came out in the measured order. From the stack with no layer, which wasn't the check's zero, they were 0.20 V off. The measured values were interpolated or scaled from other doses, and the other elements and quantities are unchecked at this one. No measured shift was compared for In.", "limits": "There is no silicon channel, gate metal or fixed charge, and the layer was put at the interface by hand. The potentials have no explicit long-range electrostatics. PET-MAD's energies favour large dipoles more than r²SCAN's do, so it probably exaggerates differences between layers. The slab's free faces can set its gap. The melt's height is fixed by an assumed volume for each oxide, which the added thickness mostly repeats.", "note": "This is one small glass. Its step scatters from glass to glass by 0.6 to 1.2 V, depending on the layer, so only the mean of many is a prediction. A state's shares are as the DFT code divides it among the atoms, and another division would give other shares.", "zero_of_the_shifts": "The blank only adds HfO₂ to HfO₂, which should shift nothing, yet its vacuum step lies 0.41 ± 0.05 V from that of the stack with no layer, for an unknown cause. So the zero of these shifts is unsure by about that much, and those from the blank were mostly more negative than the measured ones. This layer's mean shift is negative from the blank and positive from the stack with no layer, so the calculation doesn't show which way it moves a threshold.", "threshold_shift_of_all_cells_V": {"mean": -0.212, "standard_error": 0.07, "cells": 126, "mean_from_the_stack_with_no_layer": 0.197}, "r2SCAN": {"vacuum_step_hafnia_less_silica_eV": -1.618, "slab_gap_eV": 2.59, "highest_filled_state_shares": {"O": 0.96, "Si": 0.0, "Hf": 0.02, "In": 0.02}, "lowest_empty_state_shares": {"O": 0.56, "Si": 0.03, "Hf": 0.04, "In": 0.37}, "threshold_shift_V": -0.358, "largest_force_left_eV_per_angstrom": 0.1, "dopants": {"In": {"effective_coordination_number": 5.04, "oxygen_bond_angstrom": 2.142, "share_of_its_oxygens_on_Si": 0.29, "share_of_its_oxygens_on_Hf": 0.69}}, "Si_O_Si_bridges": 43, "oxygens_on_one_Si": 11, "O_O_bonds": 0}, "structure_from_the_learned_potentials": {"cell_angstrom": [10.5, 10.5, 30.0], "elements": "O O Si O Si O O O O O Si Si O O O O O O O Si O O Si O O O O O Si O O O O Si O Si O Si O O Si O O O Si O O O Si O Si Si Si Si Si O O O O O O O O O Si Si Si Si O Si O Si Hf O O O Hf Hf O O O O O O Hf Hf O O O O O O O O O O O O O O O Hf Hf O O Hf Hf O O Hf Hf O O O Hf O O Hf Hf Hf O Hf O O O O O Hf O O Hf Hf O Hf O O O O Hf Hf O O Hf Hf In O O O O O In O O O O O In O In O O O O O In In In O In In In In In O", "tags": "000100110111100000111011001101010000010101100100101111111100111110000000112212212121222121111221222222112111122221221122112121122211211112121112111111111111111111111111111111", "positions_angstrom": [[3.497, 2.172, 6.114], [4.709, 10.22, 8.441], [0.591, 2.062, 8.476], [7.464, 2.596, 9.092], [2.102, 1.363, 6.124], [1.678, 7.81, 5.016], [0.821, 2.047, 10.08], [2.892, 3.529, 10.767], [9.574, 1.588, 8.132], [8.605, 0.723, 10.474], [6.895, 4.01, 9.582], [9.247, 5.324, 11.322], [5.564, 3.773, 10.482], [1.025, 2.388, 5.459], [9.637, 4.157, 6.207], [4.038, 8.484, 5.668], [7.383, 0.137, 8.083], [5.687, 0.768, 6.274], [4.774, 8.268, 10.483], [4.207, 4.438, 11.03], [10.128, 6.041, 10.135], [10.448, 8.305, 8.749], [4.556, 1.011, 9.424], [7.913, 4.782, 10.551], [1.365, 6.654, 7.397], [8.922, 6.267, 7.828], [8.196, 7.801, 10.024], [2.317, 7.798, 9.671], [2.509, 8.99, 5.774], [10.435, 0.169, 15.5], [2.26, 10.498, 5.249], [3.158, 1.008, 10.242], [4.19, 7.248, 8.045], [8.236, 1.189, 8.951], [9.948, 6.637, 5.482], [6.011, 10.142, 7.416], [7.526, 5.428, 5.787], [3.851, 7.28, 9.622], [5.747, 3.474, 6.189], [4.702, 9.862, 12.571], [4.978, 2.168, 6.729], [8.816, 6.614, 12.29], [10.04, 4.161, 12.022], [4.911, 2.234, 8.372], [9.001, 5.64, 6.336], [6.584, 8.008, 12.243], [5.216, 6.1, 6.149], [1.629, 1.094, 7.673], [0.831, 1.316, 16.297], [0.963, 3.523, 7.836], [4.98, 8.285, 12.106], [9.401, 7.105, 9.141], [5.555, 0.707, 12.24], [2.181, 2.099, 10.964], [8.099, 7.944, 11.665], [3.948, 5.805, 10.239], [3.92, 7.392, 12.845], [1.875, 1.825, 12.568], [6.573, 4.87, 8.242], [2.074, 9.091, 7.327], [7.079, 0.607, 12.734], [5.639, 0.97, 10.642], [9.395, 1.324, 13.117], [4.793, 1.809, 13.185], [8.58, 0.397, 12.062], [6.244, 4.941, 6.635], [4.938, 7.596, 6.677], [1.471, 7.997, 8.322], [6.199, 8.6, 6.949], [1.042, 6.544, 5.798], [1.518, 5.007, 5.514], [0.704, 3.779, 6.234], [1.029, 6.142, 19.236], [4.73, 7.908, 21.049], [6.344, 6.505, 23.168], [9.844, 3.982, 22.979], [4.466, 1.104, 19.393], [8.094, 5.39, 23.461], [8.09, 9.269, 24.914], [4.56, 2.344, 17.69], [6.344, 3.981, 22.977], [2.602, 7.183, 19.88], [2.844, 6.505, 23.17], [10.15, 2.593, 15.493], [4.593, 5.391, 23.46], [1.092, 0.142, 23.446], [8.097, 6.83, 24.981], [2.702, 1.964, 19.719], [9.843, 1.262, 23.16], [8.004, 7.848, 21.262], [4.184, 4.556, 15.336], [1.16, 10.044, 21.077], [10.242, 2.022, 20.261], [4.591, 9.27, 24.918], [4.594, 6.829, 24.984], [8.155, 0.1, 16.953], [6.341, 9.233, 22.965], [4.592, 4.016, 24.93], [9.844, 6.508, 23.159], [4.591, 1.574, 24.975], [9.844, 9.236, 22.963], [6.344, 7.98, 24.551], [1.162, 0.831, 19.309], [4.53, 10.454, 21.254], [2.844, 9.231, 22.964], [9.966, 3.826, 20.903], [3.033, 8.971, 20.864], [3.237, 9.79, 15.342], [3.106, 9.898, 19.065], [1.092, 5.39, 23.459], [9.844, 7.978, 24.546], [1.094, 4.016, 24.931], [1.093, 1.574, 24.977], [4.7, 5.212, 21.214], [2.844, 7.979, 24.551], [2.843, 1.257, 23.159], [8.124, 4.757, 21.328], [2.756, 8.875, 16.986], [9.844, 2.724, 24.558], [6.343, 2.723, 24.557], [7.307, 4.889, 13.822], [7.749, 6.212, 15.165], [8.092, 4.016, 24.933], [9.768, 10.09, 18.923], [2.842, 3.981, 22.975], [0.497, 2.117, 17.736], [5.91, 2.235, 20.186], [4.592, 0.141, 23.445], [1.089, 6.829, 24.981], [6.343, 1.257, 23.162], [8.033, 0.728, 18.921], [6.209, 3.978, 20.916], [8.093, 1.574, 24.979], [4.762, 6.479, 19.496], [8.027, 0.023, 21.076], [4.108, 5.219, 18.028], [4.311, 7.812, 17.748], [1.092, 9.269, 24.917], [4.786, 6.424, 16.341], [8.093, 0.144, 23.445], [6.232, 10.342, 19.098], [6.562, 5.303, 16.58], [6.416, 9.042, 20.766], [2.843, 2.723, 24.555], [3.02, 3.675, 16.999], [2.857, 6.975, 15.652], [1.564, 0.119, 17.326], [10.051, 7.373, 19.615], [1.257, 5.006, 14.264], [8.064, 2.627, 18.257], [6.324, 3.447, 17.41], [9.664, 4.864, 19.177], [0.962, 5.127, 21.075], [6.466, 4.999, 19.235], [1.317, 4.89, 17.546], [4.355, 4.587, 12.633], [8.466, 1.259, 15.158], [9.357, 7.666, 15.456], [9.696, 9.053, 20.846], [8.869, 9.295, 12.168], [6.77, 2.444, 15.486], [6.484, 7.566, 19.248], [0.99, 7.835, 17.356], [6.108, 7.359, 15.233], [0.596, 6.32, 15.818], [9.756, 3.724, 17.387], [9.767, 9.158, 16.851], [9.285, 5.258, 16.198], [3.128, 0.836, 14.098], [3.092, 5.814, 13.806], [5.735, 3.643, 14.071], [0.296, 3.165, 13.571], [8.134, 6.368, 19.737], [2.153, 2.076, 15.582]]}, "structure_after_r2SCAN": {"cell_angstrom": [10.5, 10.5, 30.0], "elements": "O O Si O Si O O O O O Si Si O O O O O O O Si O O Si O O O O O Si O O O O Si O Si O Si O O Si O O O Si O O O Si O Si Si Si Si Si O O O O O O O O O Si Si Si Si O Si O Si Hf O O O Hf Hf O O O O O O Hf Hf O O O O O O O O O O O O O O O Hf Hf O O Hf Hf O O Hf Hf O O O Hf O O Hf Hf Hf O Hf O O O O O Hf O O Hf Hf O Hf O O O O Hf Hf O O Hf Hf In O O O O O In O O O O O In O In O O O O O In In In O In In In In In O", "tags": "000100110111100000111011001101010000010101100100101111111100111110000000112212212121222121111221222222112111122221221122112121122211211112121112111111111111111111111111111111", "positions_angstrom": [[3.497, 2.172, 6.114], [4.709, 10.22, 8.441], [0.591, 2.062, 8.476], [7.492, 2.596, 9.119], [2.102, 1.363, 6.124], [1.678, 7.81, 5.016], [0.836, 2.002, 10.072], [2.904, 3.494, 10.634], [9.574, 1.588, 8.132], [8.637, 0.638, 10.414], [6.916, 4.014, 9.566], [9.264, 5.301, 11.286], [5.58, 3.744, 10.431], [1.025, 2.388, 5.459], [9.637, 4.157, 6.207], [4.038, 8.484, 5.668], [7.383, 0.137, 8.083], [5.687, 0.768, 6.274], [4.84, 8.238, 10.425], [4.208, 4.405, 10.918], [10.157, 6.04, 10.122], [10.448, 8.305, 8.749], [4.599, 1.004, 9.412], [7.916, 4.822, 10.511], [1.365, 6.654, 7.397], [8.922, 6.267, 7.828], [8.216, 7.773, 10.007], [2.325, 7.814, 9.672], [2.509, 8.99, 5.774], [10.57, 0.039, 15.26], [2.26, 10.498, 5.249], [3.213, 0.962, 10.237], [4.19, 7.248, 8.045], [8.236, 1.189, 8.951], [9.948, 6.637, 5.482], [6.011, 10.142, 7.416], [7.526, 5.428, 5.787], [3.852, 7.278, 9.608], [5.747, 3.474, 6.189], [4.757, 9.831, 12.493], [4.978, 2.168, 6.729], [8.864, 6.587, 12.286], [10.035, 4.103, 11.935], [4.911, 2.234, 8.372], [9.001, 5.64, 6.336], [6.661, 8.028, 12.194], [5.216, 6.1, 6.149], [1.629, 1.094, 7.673], [0.941, 1.179, 16.087], [0.963, 3.523, 7.836], [5.058, 8.255, 12.041], [9.421, 7.094, 9.126], [5.66, 0.646, 12.171], [2.223, 2.064, 10.896], [8.171, 7.922, 11.635], [3.927, 5.787, 10.179], [4.006, 7.341, 12.752], [1.961, 1.79, 12.495], [6.573, 4.87, 8.242], [2.074, 9.091, 7.327], [7.174, 0.497, 12.682], [5.728, 0.938, 10.585], [9.498, 1.286, 12.97], [4.89, 1.763, 13.075], [8.671, 0.321, 11.986], [6.244, 4.941, 6.635], [4.938, 7.596, 6.677], [1.471, 7.997, 8.322], [6.199, 8.6, 6.949], [1.042, 6.544, 5.798], [1.518, 5.007, 5.514], [0.704, 3.779, 6.234], [1.203, 5.952, 18.951], [4.892, 7.708, 20.757], [6.521, 6.248, 22.854], [10.021, 3.726, 22.664], [4.625, 0.912, 19.092], [8.271, 5.133, 23.146], [8.267, 9.012, 24.6], [4.701, 2.187, 17.439], [6.521, 3.724, 22.662], [2.755, 7.001, 19.607], [3.021, 6.248, 22.856], [10.27, 2.449, 15.301], [4.77, 5.134, 23.146], [1.269, -0.114, 23.132], [8.274, 6.573, 24.666], [2.857, 1.756, 19.479], [10.02, 1.005, 22.846], [8.163, 7.635, 20.952], [4.276, 4.448, 15.133], [1.332, 9.848, 20.794], [10.331, 1.813, 19.991], [4.768, 9.013, 24.604], [4.771, 6.573, 24.669], [8.297, -0.015, 16.728], [6.518, 8.976, 22.651], [4.769, 3.759, 24.615], [10.021, 6.251, 22.844], [4.768, 1.318, 24.661], [10.021, 8.979, 22.649], [6.521, 7.723, 24.237], [1.298, 0.664, 19.05], [4.701, 10.241, 20.945], [3.021, 8.974, 22.65], [10.123, 3.635, 20.599], [3.198, 8.78, 20.558], [3.45, 9.698, 15.172], [3.287, 9.712, 18.755], [1.27, 5.134, 23.145], [10.021, 7.721, 24.231], [1.271, 3.76, 24.617], [1.27, 1.317, 24.663], [4.875, 4.984, 20.915], [3.021, 7.722, 24.237], [3.02, 1.0, 22.845], [8.291, 4.56, 21.023], [2.901, 8.721, 16.752], [10.021, 2.467, 24.244], [6.52, 2.466, 24.243], [7.375, 4.788, 13.53], [7.863, 6.116, 14.864], [8.269, 3.759, 24.619], [9.905, 9.92, 18.663], [3.019, 3.724, 22.661], [0.613, 1.969, 17.526], [6.088, 2.014, 19.913], [4.769, -0.116, 23.13], [1.266, 6.572, 24.666], [6.52, 1.001, 22.848], [8.175, 0.601, 18.69], [6.386, 3.768, 20.611], [8.27, 1.317, 24.665], [4.919, 6.283, 19.235], [8.186, -0.197, 20.807], [4.235, 5.053, 17.778], [4.467, 7.651, 17.511], [1.269, 9.012, 24.603], [4.932, 6.314, 16.081], [8.27, -0.113, 23.131], [6.398, 10.159, 18.812], [6.689, 5.198, 16.297], [6.574, 8.838, 20.461], [3.02, 2.466, 24.24], [3.153, 3.526, 16.761], [2.973, 6.883, 15.448], [1.68, -0.037, 17.086], [10.226, 7.17, 19.338], [1.328, 4.914, 14.059], [8.184, 2.489, 18.008], [6.448, 3.338, 17.155], [9.817, 4.689, 18.891], [1.149, 4.894, 20.759], [6.627, 4.796, 18.938], [1.436, 4.742, 17.258], [4.375, 4.515, 12.51], [8.556, 1.141, 14.968], [9.452, 7.561, 15.236], [9.854, 8.845, 20.544], [9.003, 9.234, 12.125], [6.905, 2.369, 15.264], [6.645, 7.367, 18.945], [1.111, 7.7, 17.114], [6.229, 7.262, 14.97], [0.672, 6.212, 15.597], [9.851, 3.579, 17.108], [9.907, 9.039, 16.616], [9.381, 5.108, 15.891], [3.235, 0.742, 13.944], [3.147, 5.74, 13.639], [5.822, 3.565, 13.88], [0.384, 3.08, 13.412], [8.299, 6.176, 19.422], [2.274, 1.956, 15.408]]}, "run_times": ["melt and quench of 2 cells with the learned potential PET-MAD, 64 runs (174 atoms): 3,226 to 5,689 s each on 4 vCPUs (AMD EPYC, Intel Xeon).", "r²SCAN relaxation, 127 runs (174 atoms): 132 to 1,174 s each on 16 vCPUs (AMD EPYC, Intel Xeon).", "HSE06 single point, 4 runs (174 atoms): 539 to 1,012 s each on 16 vCPUs (AMD EPYC, Intel Xeon)."]}